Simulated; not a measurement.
{"formula": "La4Y15Sc", "space_group": "P4/mmm", "property": "altermagnetism and spin splitting", "method": {"name": "r²SCAN", "program": "dft", "known_error": "Its classing of a given order agreed with a second analysis for all 137 antiferromagnets in our tests, so it is as sure as the calculated order and structure."}, "notes": ["In the calculated order, spins are opposed in all of the Sc–Sc pairs at 5.11 Å and in none at 7.22 Å. The real crystal's pattern can be another.", "The remaining notes are on the crystal's structure and ground state.", "r²SCAN can give a metal moments that are too large, or that the real one lacks, and can choose the wrong order."], "caution": "The crystal's structure or ground state is in some doubt; see the notes after the results.", "structure": {"cell": {"a": 5.105, "c": 26.16}, "sites": [["La", "2g", 0, 0, 0.1956], ["La", "2g", 0, 0, 0.3985], ["Y", "1c", 0.5, 0.5, 0], ["Y", "2e", 0, 0.5, 0.5], ["Y", "2h", 0.5, 0.5, 0.1947], ["Y", "2h", 0.5, 0.5, 0.3983], ["Y", "4i", 0, 0.5, 0.094], ["Y", "4i", 0, 0.5, 0.2968], ["Sc", "1a", 0, 0, 0]], "relaxed_in": "r²SCAN", "starting_structure": "a calculated one from the Alexandria database"}, "values": {"is_altermagnet": false, "largest_spin_moment_within_a_sphere_μB": 0.74}, "ground_state": {"method": "r²SCAN", "program": "dft", "energy_above_hull_meV_per_atom": 36, "magnetic_order": "antiferromagnetic"}, "notes_on_the_results": {"notes": ["It isn't an altermagnet, since a translation takes one spin's atoms to the other's, which makes the two spins' bands the same at every k-point. None of the orders that were searched is one.", "The remaining notes are on the crystal's structure and ground state.", "In its magnetic order, a distortion shifts atoms by up to 0.05 Å, which is averaged out in the structure that is given."]}}